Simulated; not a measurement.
{"formula": "Ba5Nb4O15", "space_group": "P-3m1", "property": "an insulator's gap by self-consistent GW, with excitons in the screening", "method": {"name": "QSGW with the vertex, starting from the crystal as relaxed in r²SCAN", "program": "VASP 6.6.1; our DFT code", "as_run": ["QSGW with the vertex, by VASP on top of our DFT code's G₀W₀, on the structure that r²SCAN relaxed in our DFT code, without spin–orbit coupling or phonons. Starting from HSE06, the levels and orbitals are iterated in both G and the screening, first plainly and then with the attraction between electrons and holes in the screening."], "by_quantity": ["band gap, least direct gap: QSGW with the vertex"], "in_general": "Quasiparticle self-consistent GW, with a vertex that adds the attraction between electrons and holes to its screening, and so removes most of plain QSGW's excess. A like method missed measured gaps by 0.3 eV on average over 101 crystals (Großmann and colleagues, 2025). Spin–orbit coupling and phonons, which both narrow gaps, are left out. Our DFT code calculates the first step and VASP the further cycles. Our own scripts extrapolate the first step in plane waves and k-points, add the cycles' change, corrected for their coarse mesh, and interpolate onto denser bands.", "caveats": ["The vertex's step is from 4 k-points, with 80 filled bands and 31 empty ones. The numerical error is about ±0.37 eV, its largest part from the vertex's bands and cycles."]}, "notes": ["QSGW with the vertex, by VASP on top of our DFT code's G₀W₀, on the structure that r²SCAN relaxed in our DFT code, without spin–orbit coupling or phonons. Starting from HSE06, the levels and orbitals are iterated in both G and the screening, first plainly and then with the attraction between electrons and holes in the screening.", "The attraction between electrons and holes makes the electrons screen more strongly, and that is what narrows the gap."], "caution": "Some of these results are doubtful; see the notes after them.", "values": {"band_gap_by_QSGW_with_the_vertex_in_eV": 5.21, "least_direct_gap_by_QSGW_with_the_vertex_in_eV": 5.21}, "structure": {"cell": {"a": 5.811, "c": 11.821}, "sites": [["Ba", "1a", 0, 0, 0], ["Ba", "2d", "1/3", "2/3", 0.2083], ["Ba", "2d", "1/3", "2/3", 0.5708], ["Nb", "2c", 0, 0, 0.317], ["Nb", "2d", "1/3", "2/3", 0.8948], ["O", "3e", 0.5, 0, 0], ["O", "6i", 0.1634, 0.8366, 0.3871], ["O", "6i", 0.1696, 0.8304, 0.8082]], "relaxed_in": "r²SCAN", "starting_structure": "a measured one from the Crystallography Open Database"}, "notes_on_the_results": {"notes": ["Band gap by QSGW with the vertex: 5.21 eV, direct, at Γ. Other k-points, in another valley or along a flat band, lie so near an edge in energy that whether the gap is direct is too close to tell.", "Between the two edge states HSE06 gives a gap of 4.18 eV, one step of GW from it gives 4.84, QSGW gives 5.44 and QSGW with the vertex gives 5.21."], "on_the_method": {"uncertainty_of_the_calculation": {"band gap": "0.37 eV"}}}, "run_times": {"this_calculation": ["Our DFT code, G₀W₀@HSE06 quasiparticle energies with their ground state (24 atoms, 9 k-points, 881 bands, 100 eV screening cutoff): 88 min on 4 vCPUs (AMD EPYC).", "Our DFT code, G₀W₀@HSE06 quasiparticle energies with their ground state (24 atoms, 18 k-points, 881 bands, 100 eV screening cutoff): 9.9 min on 16 vCPUs (AMD EPYC).", "Our DFT code, G₀W₀@r²SCAN quasiparticle energies with their ground state, 2 runs (24 atoms, 4 k-points): 1.8 min (881 bands, 100 eV screening cutoff) and 8.8 min (941 bands, 105 eV screening cutoff) on 4 vCPUs (AMD EPYC).", "Our DFT code, G₀W₀@r²SCAN quasiparticle energies with their ground state (24 atoms, 4 k-points, 1,760 bands, 165 eV screening cutoff): 6.6 min on 16 vCPUs (Intel Xeon).", "Our DFT code, G₀W₀@r²SCAN quasiparticle energies with their ground state (24 atoms, 4 k-points, 3,387 bands, 260 eV screening cutoff): 8.4 min on 60 vCPUs (AMD EPYC).", "Our DFT code, r²SCAN single point with band energies (24 atoms, 36 k-points, bands at 5 k-points): 11 s on 4 vCPUs (AMD EPYC)."]}}